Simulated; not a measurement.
{"molecule": "InI3", "what": "The cross section and rate for the ionisation of indium triiodide by electrons, with its polarisability, in the gas", "formula": "I3In", "about": "Each species is calculated as one molecule in vacuum, in its lowest form found. Molecules are chosen to fill series, and some have never been made.", "series": ["The ions of MI3, in the gas", "The ions of InI2X, in the gas", "The ions of InX3, in the gas", "The ions of InH₃₋ₙIₙ, in the gas", "The ions of InMe₃₋ₙIₙ, in the gas", "The ions of InF₃₋ₙIₙ, in the gas", "The ions of InCl₃₋ₙIₙ, in the gas", "The ions of InBr₃₋ₙIₙ, in the gas", "The ions of InIₙ, in the gas"], "method": {"structure": "The lowest form found of the neutral, a singlet, from starts that the learned potential OrbMol-v2 proposed. It was relaxed in ωB97X-D3(BJ), in PySCF.", "cross_section": "The binary-encounter-Bethe (BEB) model of Kim and Rudd (Phys. Rev. A 50, 3954), a formula with no fitted constant, on the binding and kinetic energies of Hartree–Fock orbitals from PySCF 2.15.1. Those are in def2-TZVP. The level with the largest share (47%) of the orbital that ωB97X-D3(BJ)'s ion lacks is moved to ωB97M-V's vertical ionisation energy, as is any that lies above that, and the others keep Hartree–Fock's energies, which are often too deep. The rates depend strongly on those levels, so they're rougher than the peak. It's the total over all the ions that a collision gives, but leaves out excitation followed by autoionisation. Orbitals of like energies are listed together. Atoms beyond Ne have that basis uncontracted, and SBKJC core potentials, after Huo and Kim (Chem. Phys. Lett. 319, 576). Ionisation from those cores is left out.", "on_G₀W₀'s_levels": "The same sum, on ωB97X-D3(BJ)'s orbitals in that basis, with their binding energies from PySCF's G₀W₀ (density-fitted, by analytic continuation), and with no level moved. Each estimates a band of the photoelectron spectrum, without spin–orbit coupling, though beyond about 20 eV a real band often breaks up into satellites. Levels that DFT puts deeper than 40 eV only keep DFT's energies, and are marked so. A level's make-up is Löwdin's, in the free atoms' orbitals.", "dipole_and_polarisability": "ωB97M-V without its VV10 term, in PySCF, with all electrons in x2c-TZVPPall and diffuse functions. The polarisability is the electronic part alone, from the dipole in small static fields."}, "checks_against_measurements": ["On 13 measured peak cross sections of main-group molecules (etchants, CO2 and halides of Si, Ga, Ge and Sn), BEB on Hartree–Fock's levels is off by a mean of 1.54 Å² (20.6%), and it misses the limits that were set beforehand (20% in values, 50% in their differences, and 85% of those with the right sign). Its mean signed error is -9.8%, and its largest is 3.71 Å². Its differences between related molecules are 38% off, and 10 of the 11 that are clearly not zero have the right sign. On those 13, BEB on G₀W₀'s levels is off by 22.7%, and misses the limits too. On 7 more (alcohols, oxides of nitrogen and C2H2), which are too few to judge, the two are off by 12.5% and 20.6%, or 16.1% and 19.5% with a rough value for SiMe4.", "The rates, and the cross sections away from the peak, aren't checked.", "On 240 measured photoelectron bands up to 20 eV, of 50 small closed-shell molecules with no metal (matched in order), G₀W₀ is off by a mean of 0.24 eV (1.6%) and at most 1.0 eV, which passes the limit of 3% that was set beforehand. On 58 measured first bands of closed shells, many with heavy atoms, G₀W₀ is off by a mean of 0.15 eV (1.3%) and at most 0.5 eV, which passes the limit of 3% that was set beforehand. Radicals' aren't checked.", "On 16 measured polarisabilities (of hydrides, halides, three metallocenes and OsO4), ωB97M-V is off by a mean of 0.31 Å³ (3.6%), which passes the limit of 6% that was set beforehand, as do its trends. It had no case like this one, so this counts as unchecked."], "vertical_ionisation_energy_eV": {"ωB97M-V": 9.63, "PBE0-D3(BJ)": 9.24, "r²SCAN-D4": 9.02, "B2GP-PLYP-D3(BJ)": 9.57, "CCSD(T)": 9.61}, "Hartree–Fock_orbitals_[binding_eV,kinetic_eV,electrons]": [[10.3, 13.6, 2], [10.5, 13.5, 4], [10.5, 15.4, 4, "moved to the ionisation energy"], [11.2, 12.0, 2], [12.0, 14.5, 4], [14.7, 15.4, 2], [24.2, 14.3, 4], [24.8, 13.0, 2], [30.2, 120.4, 10], [99.6, 89.6, 6], [146.9, 59.7, 2]], "BEB_cross_section_Å²": {"10 eV": 0.153, "12 eV": 1.98, "15 eV": 5.85, "20 eV": 10.8, "30 eV": 15.9, "50 eV": 18.9, "70 eV": 18.7, "100 eV": 17.2, "200 eV": 12.8, "500 eV": 7.2, "1000 eV": 4.31}, "its_peak": {"eV": 56, "Å²": 19.0}, "BEB_rate_coefficient_for_Maxwellian_electrons_m³_per_s": {"kT = 2 eV": {"value": 9.7e-16, "with_the_methods'_highest_and_lowest_ionisation_energies": [9.7e-16, 1.2e-15]}, "kT = 3 eV": {"value": 7.1e-15, "with_the_methods'_highest_and_lowest_ionisation_energies": [7.1e-15, 8.1e-15]}, "kT = 5 eV": {"value": 4e-14, "with_the_methods'_highest_and_lowest_ionisation_energies": [4e-14, 4.3e-14]}, "kT = 10 eV": {"value": 1.7e-13, "with_the_methods'_highest_and_lowest_ionisation_energies": [1.7e-13, 1.8e-13]}}, "on_G₀W₀'s_levels": {"G₀W₀_levels_[binding_eV,kinetic_eV,electrons,make-up]": [[9.9, 13.8, 2, "100% I 5p"], [10.0, 16.0, 4, "98% I 5p"], [10.1, 13.9, 4, "99% I 5p"], [10.7, 12.3, 2, "84% I 5p"], [11.4, 14.9, 4, "83% I 5p"], [14.1, 16.4, 2, "52% I 5p, 35% In 5s"], [21.0, 17.7, 4, "82% I 5s"], [21.5, 16.4, 2, "81% I 5s"], [26.0, 116.9, 10, "97% In 4d"], [87.1, 89.9, 6, "100% In 4p", "DFT's"], [130.2, 60.5, 2, "99% In 4s", "DFT's"]], "BEB_cross_section_Å²": {"10 eV": 0.0195, "12 eV": 2.31, "15 eV": 6.37, "20 eV": 11.4, "30 eV": 17.0, "50 eV": 20.2, "70 eV": 19.9, "100 eV": 18.3, "200 eV": 13.6, "500 eV": 7.68, "1000 eV": 4.6}, "its_peak": {"eV": 56, "Å²": 20.3}, "BEB_rate_coefficient_for_Maxwellian_electrons_m³_per_s": {"kT = 2 eV": 1.1e-15, "kT = 3 eV": 7.7e-15, "kT = 5 eV": 4.3e-14, "kT = 10 eV": 1.8e-13}, "agreement": "Its first level, at 9.90 eV, is within 1% of ωB97M-V's vertical ionisation energy without its spin–orbit shift. Its peak is 7% above that on Hartree–Fock's levels, and its rate at kT = 3 eV is 8% above theirs."}, "in_ωB97M-V": {"dipole_moment_D": 0.01, "mean_polarisability_Å³": 21.8}, "atoms_in_ωB97X-D3(BJ)_Å": "In 0.000 0.000 0.000; I -2.470 -0.793 -0.040; I 1.351 -0.067 2.215; I 1.119 0.875 -2.172", "run_times": ["ωB97X-D3(BJ) relaxations of a neutral species, with its vibrations, and its single points in four functionals and with spin–orbit coupling, and its ions at that structure, its Hartree–Fock orbitals and its dipole in small fields, in PySCF (4 atoms): 616 s on 8 vCPUs (AMD EPYC).", "ωB97X-D3(BJ) single points of a neutral and its cation, with the neutral's Hartree–Fock orbitals and G0W0 levels, in PySCF (4 atoms): 67 s on 8 vCPUs (Intel Xeon)."]}